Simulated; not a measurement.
{"formula": "BaTiGeO5", "space_group": "C2/c", "property": "electronic permittivity and Born charges", "method": {"name": "HSE06 perturbation theory, with the ions held, on the structure from r²SCAN", "program": "dft", "known_error": "In our tests of HSE06 on 19 crystals without moments, the electronic permittivity was typically 2% from the measured one, and at worst 35% too low."}, "notes": ["The indices and the reflectance, at normal incidence, hold well below the gap and above the vibrations, and the polarisability is by Clausius and Mossotti's relation. A single permittivity is a mean over directions, and the single index and the reflectance follow from the mean electronic permittivity. The principal indices are listed lowest first, and the birefringence is their spread.", "Tensors have x along a and y in the plane of a and b, and a Born tensor is that of the atom at its site's listed position, with a row for each direction of the field. An element's sites are numbered in the structure's order.", "The remaining notes are on the crystal's structure and ground state.", "In a wide-gap oxide of Ti, V, Nb, Ta, Mo or W, the gap in r²SCAN is typically 0 to 15% below the measured edge of absorption, by our tests."], "caution": "Some of these results are doubtful; see the notes after them.", "values": {"electronic_permittivity": 4.13, "refractive_index": 2.03, "principal_refractive_indices": [1.954, 1.995, 2.141], "birefringence": 0.187, "reflectance_below_the_gap": 0.116, "electronic_polarisability_Å3_per_formula_unit": 13.3, "electronic_permittivity_tensor": [[3.88, 0, -0.2], [0, 3.98, 0], [-0.2, 0, 4.53]], "born_charges_e": [{"site": "Ba", "mean": 2.7, "tensor": [[2.72, 0, 0.18], [0, 2.93, 0], [0.2, 0, 2.45]]}, {"site": "Ti", "mean": 6.41, "tensor": [[5.57, 0.32, -1.41], [0.59, 5.32, 0.06], [-0.75, 0.9, 8.34]]}, {"site": "Ge", "mean": 3.72, "tensor": [[3.48, 0, 0.64], [0, 4.13, 0], [-0.13, 0, 3.55]]}, {"site": "O1", "mean": -3.35, "tensor": [[-2.03, 0, 2.1], [0, -1.84, 0], [1.97, 0, -6.17]]}, {"site": "O2", "mean": -2.37, "tensor": [[-1.94, 0.21, 0.12], [0.16, -3.01, -0.72], [0.16, -0.74, -2.17]]}, {"site": "O3", "mean": -2.37, "tensor": [[-2.94, -0.79, -0.88], [-0.8, -2.26, -0.37], [-0.81, -0.42, -1.92]]}]}, "structure": {"cell": {"a": 6.971, "b": 9.321, "c": 7.29, "beta": 113.1}, "sites": [["Ba", "4e", 0, 0.3322, 0.25], ["Ti", "4a", 0, 0, 0], ["Ge", "4e", 0, 0.6919, 0.25], ["O", "4e", 0, 0.0511, 0.25], ["O", "8f", 0.0903, 0.1993, 0.6025], ["O", "8f", 0.1985, 0.4225, 0.9094]], "relaxed_in": "r²SCAN", "starting_structure": "a calculated one from the Alexandria database"}, "ground_state": {"method": "r²SCAN", "program": "dft", "energy_above_hull_meV_per_atom": 33, "magnetic_order": "none"}, "notes_on_the_results": {"notes": ["The structure's stability wasn't tested in HSE06. In r²SCAN a vibration at Γ is imaginary, at 167i cm⁻¹."]}, "run_times": {"this_property": ["HSE06 single point (16 atoms, 16 k-points): 7 s on 16 vCPUs (AMD EPYC).", "HSE06 DFPT permittivity and Born charges with their ground state (16 atoms, 16 k-points, further k-points of its own for the field's response): 36 s on 16 vCPUs (AMD EPYC).", "Together these used 11 vCPU-minutes."]}}